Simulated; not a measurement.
{"material": "amorphous Al₂Ba₂O₅ on Ge", "family": "amorphous insulators on silicon, germanium and other cubic channels", "design": {"channel": "Ge", "host": "Ba", "guest": "Al", "share": 0.5, "nitrogen": 0}, "what": "one periodic stack of amorphous Al₂Ba₂O₅ and Ge(001), with two interfaces", "formula": "Al28Ba28Ge88O86", "method": "A stack is periodic, with two abrupt interfaces on Ge(001), and has no native oxide, interlayer, hydrogen or fixed charge. The insulator has just enough extra anions to take the electrons of the faces' cut bonds. The insulator was melted and quenched between the faces by the learned potential PET-MAD, with every mass set to 25 u, under restraints that keep the channel whole, its back bonds free of anions, the anions apart and the film unpolarised. Then r²SCAN relaxed it for up to about eight steps at one k-point, with the channel's inner planes held, and lined up the two sides by the potentials at their atoms. The insulator's edges are medians over 6 cells of the glass alone, which PET-MAD quenched and r²SCAN relaxed. They are from PBE0 with 1/ε∞ of exact exchange, in one snapshot of PET-MAD's zero-point and 300 K vibrations. The channel's edges are HSE06's at r²SCAN's lattice, with the valence edge raised as spin–orbit coupling raises r²SCAN's. The code is our DFT code, but for the channel's lattice and spin–orbit shift and the glass's ε∞, which are VASP's.", "check_against_measurements": {"summary": "This method failed its check, against internal photoemission from one group on 12 channels and photoemission from seven groups on silicon. Between channels, a change in the insulator's conduction edge over the channel's valence edge was 0.68 eV off (root mean square), where 0.5 was allowed and predicting no change gives 0.70. A change of insulator was 0.69 eV off for electrons, against 0.64, and 0.87 for holes, against 0.92. Without silica, both were about twice as far off as predicting no change. Against internal photoemission, the conduction edges of insulators other than silica lay 0.5 eV too low on silicon, on average, and 0.5 eV too high on germanium. Barriers for holes were 0.7 eV too high on average, and Al₂O₃'s and HfO₂'s on silicon 0.9 to 2.3 eV too high. Nine of the alloy channels weren't compared, SiGe among them. The channel's gap, which the barrier for electrons subtracts, is unchecked, as are the density, the permittivity and the bonds.", "properties": {}}, "caveats": ["The potential feels no long-range field, and it sets where the ions near the interface end up, and so the interface's dipole. Melting eight pairs again in r²SCAN moved their mean barriers by up to 0.7 eV, and the standard errors leave that out.", "A stack has a gap if r²SCAN gives it over 0.3 eV at its one k-point. The others are averaged in, and the mean is unsound if they are the majority.", "By our own rule, a cell is partly crystallised if its cations' strongest Bragg peak is over half a perfect crystal's. Glassy ones have 0.15 to 0.4 of it, and some lie between.", "The hybrid's gaps of these glasses can miss those of real films by about 2 eV either way. Silica's is 9.9 eV against a measured 8.9 (Afanas'ev and Stesmans, 2000)."], "against_photoemission": "This very pair wasn't compared. In the check's Al₂O₃ on Ge, the insulator's conduction edge over the channel's valence edge is 0.58 eV above one group's measured value, and the barrier for holes is 0.48 eV above what follows from that group's gap of the insulator. This design may miss by another amount.", "this_stack": {"electron_barrier_ev": 2.382, "hole_barrier_ev": 2.554, "r2scan_gap_at_one_k_point_ev": 0.879}, "mean_of_all_stacks": {"electron_barrier_ev": 2.662, "hole_barrier_ev": 2.274, "percent_with_a_gap": 70.0}, "partly_crystallised": false, "strongest_bragg_peak_of_the_cations": 0.141, "mean_atom_of_the_channel_faces": {"bonds_to_insulator_anions": 2.0, "bonds_to_insulator_cations": 0.0, "bonds_along_the_face": 0.0, "share_with_under_four_bonds": 0.0}, "largest_force_left_ev_angstrom": 0.055, "quench_ps": 13.8, "structure_from_learned_potential": {"lattice_angstrom": [[11.361, 0.0, 0.0], [0.0, 11.361, 0.0], [0.0, 0.0, 35.107]], "sites_fractional": [["Ge", 0.02, 0.0116, 0.3982], ["Ge", 0.2366, 0.2259, 0.4033], ["Ge", 0.0212, 0.5153, 0.4058], ["Ge", 0.2439, 0.74, 0.409], ["Ge", 0.522, 0.0257, 0.4087], ["Ge", 0.7435, 0.2415, 0.396], ["Ge", 0.52, 0.5102, 0.4136], ["Ge", 0.726, 0.7308, 0.4106], ["Ge", 0.1287, 0.3736, 0.3652], ["Ge", 0.3802, 0.1216, 0.3646], ["Ge", 0.1345, 0.8691, 0.3633], ["Ge", 0.3848, 0.6234, 0.3699], ["Ge", 0.6221, 0.3863, 0.3647], ["Ge", 0.8768, 0.1199, 0.3592], ["Ge", 0.6225, 0.874, 0.3682], ["Ge", 0.8744, 0.6286, 0.3678], ["Ge", 0.002, 0.2531, 0.3233], ["Ge", 0.2544, 0.9992, 0.3237], ["Ge", 0.9991, 0.7496, 0.3248], ["Ge", 0.2552, 0.5028, 0.3262], ["Ge", 0.5007, 0.2537, 0.3247], ["Ge", 0.7465, 0.9928, 0.3236], ["Ge", 0.4996, 0.7507, 0.3262], ["Ge", 0.7531, 0.5045, 0.3249], ["Ge", 0.125, 0.125, 0.2832], ["Ge", 0.375, 0.375, 0.2832], ["Ge", 0.125, 0.625, 0.2832], ["Ge", 0.375, 0.875, 0.2832], ["Ge", 0.625, 0.125, 0.2832], ["Ge", 0.875, 0.375, 0.2832], ["Ge", 0.625, 0.625, 0.2832], ["Ge", 0.875, 0.875, 0.2832], ["Ge", 0.0, 0.0, 0.2427], ["Ge", 0.25, 0.25, 0.2427], ["Ge", 0.0, 0.5, 0.2427], ["Ge", 0.25, 0.75, 0.2427], ["Ge", 0.5, 0.0, 0.2427], ["Ge", 0.75, 0.25, 0.2427], ["Ge", 0.5, 0.5, 0.2427], ["Ge", 0.75, 0.75, 0.2427], ["Ge", 0.125, 0.375, 0.2023], ["Ge", 0.375, 0.125, 0.2023], ["Ge", 0.125, 0.875, 0.2023], ["Ge", 0.375, 0.625, 0.2023], ["Ge", 0.625, 0.375, 0.2023], ["Ge", 0.875, 0.125, 0.2023], ["Ge", 0.625, 0.875, 0.2023], ["Ge", 0.875, 0.625, 0.2023], ["Ge", 0.0, 0.25, 0.1618], ["Ge", 0.25, 0.0, 0.1618], ["Ge", 0.0, 0.75, 0.1618], ["Ge", 0.25, 0.5, 0.1618], ["Ge", 0.5, 0.25, 0.1618], ["Ge", 0.75, 0.0, 0.1618], ["Ge", 0.5, 0.75, 0.1618], ["Ge", 0.75, 0.5, 0.1618], ["Ge", 0.125, 0.125, 0.1214], ["Ge", 0.375, 0.375, 0.1214], ["Ge", 0.125, 0.625, 0.1214], ["Ge", 0.375, 0.875, 0.1214], ["Ge", 0.625, 0.125, 0.1214], ["Ge", 0.875, 0.375, 0.1214], ["Ge", 0.625, 0.625, 0.1214], ["Ge", 0.875, 0.875, 0.1214], ["Ge", 0.9962, 0.0043, 0.0768], ["Ge", 0.2448, 0.2557, 0.0788], ["Ge", 0.999, 0.5035, 0.0798], ["Ge", 0.2393, 0.7628, 0.0813], ["Ge", 0.4962, 0.0054, 0.0811], ["Ge", 0.753, 0.2453, 0.0815], ["Ge", 0.4943, 0.5074, 0.0818], ["Ge", 0.7458, 0.756, 0.0787], ["Ge", 0.1259, 0.3867, 0.0365], ["Ge", 0.3786, 0.1361, 0.0399], ["Ge", 0.1313, 0.8908, 0.0347], ["Ge", 0.3667, 0.6396, 0.0442], ["Ge", 0.6305, 0.383, 0.0474], ["Ge", 0.8621, 0.123, 0.0344], ["Ge", 0.6133, 0.8818, 0.0387], ["Ge", 0.876, 0.6323, 0.0394], ["Ge", 0.971, 0.2807, 0.9999], ["Ge", 0.2861, 0.0013, 0.9945], ["Ge", 0.0193, 0.7384, 0.999], ["Ge", 0.243, 0.5413, 0.998], ["Ge", 0.5153, 0.2676, 0.0042], ["Ge", 0.6951, 0.0278, 0.9936], ["Ge", 0.4699, 0.7697, 0.0005], ["Ge", 0.7562, 0.4883, 0.0034], ["Al", 0.0267, 0.7649, 0.8334], ["O", 0.6435, 0.1975, 0.7251], ["O", 0.7719, 0.5071, 0.7022], ["O", 0.1719, 0.7539, 0.8138], ["O", 0.2646, 0.7884, 0.4562], ["Ba", 0.9743, 0.0917, 0.8093], ["O", 0.8094, 0.687, 0.5753], ["O", 0.9273, 0.1253, 0.5252], ["O", 0.5349, 0.4144, 0.7048], ["O", 0.2614, 0.2187, 0.5344], ["Ba", 0.1835, 0.844, 0.6458], ["Al", 0.1692, 0.36, 0.7941], ["Al", 0.4021, 0.769, 0.5785], ["O", 0.3938, 0.223, 0.6847], ["O", 0.1012, 0.2539, 0.6799], ["O", 0.3939, 0.8654, 0.6172], ["O", 0.2959, 0.6348, 0.6771], ["O", 0.1185, 0.6247, 0.9802], ["Al", 0.6787, 0.7225, 0.6002], ["O", 0.1827, 0.6487, 0.5183], ["Ba", 0.9694, 0.5629, 0.9162], ["O", 0.8493, 0.9069, 0.6994], ["O", 0.2713, 0.0814, 0.9529], ["O", 0.7412, 0.1604, 0.7957], ["O", 0.2474, 0.988, 0.8119], ["O", 0.4699, 0.4487, 0.4557], ["O", 0.0505, 0.7796, 0.8831], ["Al", 0.0174, 0.3378, 0.8672], ["O", 0.1227, 0.1206, 0.4148], ["O", 0.8716, 0.4937, 0.6265], ["Al", 0.7835, 0.1375, 0.5468], ["Ba", 0.7885, 0.4269, 0.4865], ["O", 0.8967, 0.4582, 0.5488], ["Ba", 0.4741, 0.2318, 0.4974], ["Ba", 0.2438, 0.6381, 0.7502], ["O", 0.3677, 0.8185, 0.8608], ["Ba", 0.3085, 0.5838, 0.8648], ["O", 0.8745, 0.3876, 0.8806], ["O", 0.6477, 0.61, 0.6352], ["Ba", 0.6866, 0.5047, 0.8473], ["O", 0.5229, 0.5327, 0.9008], ["Al", 0.8195, 0.7629, 0.8023], ["O", 0.4846, 0.3552, 0.9635], ["O", 0.6952, 0.246, 0.5242], ["O", 0.1137, 0.8787, 0.5157], ["Ba", 0.9241, 0.8955, 0.5607], ["Al", 0.2399, 0.2063, 0.6613], ["Ba", 0.1349, 0.0884, 0.4912], ["Al", 0.9051, 0.7646, 0.7155], ["O", 0.8618, 0.7049, 0.6678], ["O", 0.2096, 0.4398, 0.5598], ["O", 0.0401, 0.2309, 0.9582], ["Al", 0.9863, 0.132, 0.9226], ["O", 0.8177, 0.2692, 0.438], ["Al", 0.1871, 0.5919, 0.5654], ["O", 0.9093, 0.6536, 0.8276], ["O", 0.7066, 0.8547, 0.627], ["Al", 0.2551, 0.1054, 0.7788], ["O", 0.985, 0.4929, 0.4535], ["O", 0.3751, 0.8779, 0.9788], ["Ba", 0.2248, 0.9695, 0.89], ["O", 0.8144, 0.178, 0.5943], ["Al", 0.7528, 0.0073, 0.9077], ["O", 0.2552, 0.0528, 0.6703], ["Ba", 0.2565, 0.3021, 0.9315], ["Ba", 0.6933, 0.3062, 0.9231], ["O", 0.3658, 0.8249, 0.5326], ["Al", 0.3806, 0.0695, 0.6998], ["Ba", 0.7834, 0.0511, 0.4656], ["O", 0.9431, 0.7683, 0.9568], ["O", 0.0563, 0.6194, 0.5918], ["O", 0.0489, 0.1868, 0.8803], ["O", 0.8985, 0.2498, 0.7367], ["Al", 0.9572, 0.8562, 0.9151], ["O", 0.6197, 0.1652, 0.9837], ["Ba", 0.4541, 0.3678, 0.7884], ["Al", 0.5501, 0.2665, 0.6899], ["O", 0.7028, 0.4051, 0.7679], ["O", 0.3083, 0.6511, 0.5898], ["O", 0.4166, 0.795, 0.781], ["Ba", 0.5, 0.7572, 0.6796], ["Ba", 0.4108, 0.4865, 0.6366], ["O", 0.9758, 0.9544, 0.4419], ["Al", 0.7511, 0.2594, 0.7555], ["O", 0.0459, 0.6994, 0.7164], ["O", 0.2574, 0.4819, 0.8024], ["Ba", 0.9937, 0.741, 0.4699], ["O", 0.2798, 0.2571, 0.4495], ["Al", 0.6687, 0.173, 0.8387], ["O", 0.6732, 0.9628, 0.9489], ["Al", 0.0586, 0.2517, 0.7285], ["Ba", 0.234, 0.4602, 0.4805], ["Ba", 0.0809, 0.5322, 0.6664], ["O", 0.6203, 0.2343, 0.6474], ["O", 0.866, 0.3894, 0.9813], ["O", 0.5102, 0.6846, 0.9614], ["O", 0.5025, 0.9813, 0.6897], ["Ba", 0.8352, 0.1393, 0.6671], ["O", 0.6298, 0.1426, 0.4144], ["Ba", 0.5918, 0.9839, 0.7569], ["Al", 0.8425, 0.8534, 0.6518], ["O", 0.5949, 0.2976, 0.8483], ["Al", 0.306, 0.8429, 0.815], ["O", 0.6665, 0.0577, 0.8694], ["O", 0.8278, 0.7203, 0.755], ["O", 0.9292, 0.8718, 0.8123], ["O", 0.4522, 0.3461, 0.5706], ["Al", 0.9101, 0.5688, 0.583], ["O", 0.3766, 0.0749, 0.7495], ["O", 0.5543, 0.7372, 0.5719], ["O", 0.2694, 0.2423, 0.8018], ["O", 0.6322, 0.6144, 0.4301], ["O", 0.9595, 0.9189, 0.6282], ["O", 0.0301, 0.9856, 0.9269], ["Al", 0.5378, 0.6927, 0.7887], ["O", 0.6688, 0.5119, 0.963], ["O", 0.3297, 0.5184, 0.9569], ["O", 0.497, 0.5778, 0.8185], ["Ba", 0.5683, 0.784, 0.8923], ["O", 0.5059, 0.9987, 0.4572], ["O", 0.1246, 0.4287, 0.89], ["O", 0.1188, 0.1335, 0.7547], ["Al", 0.2379, 0.791, 0.5077], ["Al", 0.7826, 0.5735, 0.6585], ["O", 0.0332, 0.3404, 0.8174], ["O", 0.2521, 0.2806, 0.618], ["O", 0.8186, 0.8756, 0.8952], ["Al", 0.3017, 0.3153, 0.5707], ["Ba", 0.0182, 0.2858, 0.5739], ["O", 0.8335, 0.1292, 0.9227], ["Ba", 0.6739, 0.3651, 0.5901], ["O", 0.5714, 0.6282, 0.7436], ["O", 0.7164, 0.9969, 0.5378], ["Al", 0.5036, 0.525, 0.95], ["Ba", 0.5456, 0.0316, 0.6132], ["O", 0.6642, 0.7647, 0.8113], ["O", 0.1148, 0.3875, 0.746], ["Ba", 0.577, 0.8279, 0.5031], ["Al", 0.6437, 0.4969, 0.7292], ["O", 0.7685, 0.7932, 0.4543], ["Ba", 0.9232, 0.5056, 0.7678], ["O", 0.1369, 0.6243, 0.4193]]}, "structure_after_r2scan": {"lattice_angstrom": [[11.361, 0.0, 0.0], [0.0, 11.361, 0.0], [0.0, 0.0, 35.107]], "sites_fractional": [["Ge", 0.0193, 0.0074, 0.3976], ["Ge", 0.2352, 0.2193, 0.4037], ["Ge", 0.0163, 0.5099, 0.4036], ["Ge", 0.2401, 0.7324, 0.4077], ["Ge", 0.5212, 0.0213, 0.407], ["Ge", 0.7416, 0.2363, 0.3967], ["Ge", 0.5183, 0.5082, 0.4106], ["Ge", 0.7252, 0.7269, 0.4084], ["Ge", 0.1288, 0.3691, 0.3653], ["Ge", 0.3787, 0.1196, 0.3643], ["Ge", 0.1348, 0.8677, 0.3628], ["Ge", 0.3825, 0.6216, 0.3684], ["Ge", 0.6238, 0.3815, 0.3642], ["Ge", 0.8751, 0.1175, 0.3596], ["Ge", 0.6224, 0.8714, 0.3669], ["Ge", 0.8729, 0.6251, 0.3663], ["Ge", 0.001, 0.2503, 0.3231], ["Ge", 0.2536, 0.9984, 0.323], ["Ge", 0.9987, 0.7486, 0.3241], ["Ge", 0.2525, 0.5005, 0.3254], ["Ge", 0.4999, 0.2516, 0.3242], ["Ge", 0.7461, 0.9921, 0.3229], ["Ge", 0.4982, 0.7493, 0.3249], ["Ge", 0.751, 0.5018, 0.3237], ["Ge", 0.125, 0.125, 0.2832], ["Ge", 0.375, 0.375, 0.2832], ["Ge", 0.125, 0.625, 0.2832], ["Ge", 0.375, 0.875, 0.2832], ["Ge", 0.625, 0.125, 0.2832], ["Ge", 0.875, 0.375, 0.2832], ["Ge", 0.625, 0.625, 0.2832], ["Ge", 0.875, 0.875, 0.2832], ["Ge", 0.0, 0.0, 0.2427], ["Ge", 0.25, 0.25, 0.2427], ["Ge", 0.0, 0.5, 0.2427], ["Ge", 0.25, 0.75, 0.2427], ["Ge", 0.5, 0.0, 0.2427], ["Ge", 0.75, 0.25, 0.2427], ["Ge", 0.5, 0.5, 0.2427], ["Ge", 0.75, 0.75, 0.2427], ["Ge", 0.125, 0.375, 0.2023], ["Ge", 0.375, 0.125, 0.2023], ["Ge", 0.125, 0.875, 0.2023], ["Ge", 0.375, 0.625, 0.2023], ["Ge", 0.625, 0.375, 0.2023], ["Ge", 0.875, 0.125, 0.2023], ["Ge", 0.625, 0.875, 0.2023], ["Ge", 0.875, 0.625, 0.2023], ["Ge", 0.0, 0.25, 0.1618], ["Ge", 0.25, 0.0, 0.1618], ["Ge", 0.0, 0.75, 0.1618], ["Ge", 0.25, 0.5, 0.1618], ["Ge", 0.5, 0.25, 0.1618], ["Ge", 0.75, 0.0, 0.1618], ["Ge", 0.5, 0.75, 0.1618], ["Ge", 0.75, 0.5, 0.1618], ["Ge", 0.125, 0.125, 0.1214], ["Ge", 0.375, 0.375, 0.1214], ["Ge", 0.125, 0.625, 0.1214], ["Ge", 0.375, 0.875, 0.1214], ["Ge", 0.625, 0.125, 0.1214], ["Ge", 0.875, 0.375, 0.1214], ["Ge", 0.625, 0.625, 0.1214], ["Ge", 0.875, 0.875, 0.1214], ["Ge", 0.998, 0.0013, 0.0773], ["Ge", 0.2469, 0.2525, 0.0792], ["Ge", 0.0007, 0.5007, 0.0798], ["Ge", 0.2408, 0.7602, 0.0814], ["Ge", 0.4982, 0.0028, 0.0812], ["Ge", 0.7533, 0.2441, 0.082], ["Ge", 0.4962, 0.5049, 0.0825], ["Ge", 0.7482, 0.7533, 0.0793], ["Ge", 0.1277, 0.3814, 0.0363], ["Ge", 0.3792, 0.1316, 0.0397], ["Ge", 0.1306, 0.885, 0.0344], ["Ge", 0.3688, 0.6348, 0.0448], ["Ge", 0.6299, 0.3797, 0.0474], ["Ge", 0.8638, 0.1206, 0.0355], ["Ge", 0.615, 0.8759, 0.039], ["Ge", 0.8759, 0.6277, 0.0394], ["Ge", 0.9717, 0.2743, 0.0003], ["Ge", 0.2867, 0.9925, 0.9953], ["Ge", 0.0206, 0.7298, 0.999], ["Ge", 0.2458, 0.536, 0.9986], ["Ge", 0.5186, 0.2612, 0.0042], ["Ge", 0.6992, 0.0234, 0.9957], ["Ge", 0.4713, 0.7628, 0.0009], ["Ge", 0.7576, 0.4825, 0.0034], ["Al", 0.0273, 0.7439, 0.833], ["O", 0.6358, 0.1674, 0.727], ["O", 0.7705, 0.4775, 0.7007], ["O", 0.1733, 0.7288, 0.8142], ["O", 0.2617, 0.7706, 0.456], ["Ba", 0.9719, 0.0694, 0.8109], ["O", 0.8205, 0.6546, 0.5737], ["O", 0.9271, 0.1018, 0.5247], ["O", 0.5343, 0.384, 0.7046], ["O", 0.2753, 0.1757, 0.5366], ["Ba", 0.1931, 0.804, 0.6399], ["Al", 0.1707, 0.3314, 0.7908], ["Al", 0.4141, 0.7319, 0.5756], ["O", 0.3909, 0.1921, 0.6842], ["O", 0.096, 0.213, 0.6787], ["O", 0.4107, 0.8238, 0.6155], ["O", 0.2921, 0.6087, 0.6756], ["O", 0.1227, 0.6196, 0.9804], ["Al", 0.6866, 0.6904, 0.5968], ["O", 0.1821, 0.6257, 0.5185], ["Ba", 0.9745, 0.5503, 0.9146], ["O", 0.8547, 0.8716, 0.6975], ["O", 0.2668, 0.0693, 0.9533], ["O", 0.7365, 0.1327, 0.7974], ["O", 0.2493, 0.9635, 0.8127], ["O", 0.464, 0.4466, 0.452], ["O", 0.0487, 0.7662, 0.8826], ["Al", 0.0247, 0.3223, 0.8663], ["O", 0.1177, 0.119, 0.4148], ["O", 0.8766, 0.4605, 0.6258], ["Al", 0.7826, 0.1147, 0.5458], ["Ba", 0.7911, 0.4136, 0.4887], ["O", 0.9078, 0.4267, 0.5484], ["Ba", 0.4755, 0.2121, 0.497], ["Ba", 0.2461, 0.6177, 0.7491], ["O", 0.3674, 0.7957, 0.8617], ["Ba", 0.3123, 0.5588, 0.8621], ["O", 0.8827, 0.3733, 0.8804], ["O", 0.6535, 0.5793, 0.6321], ["Ba", 0.6899, 0.4846, 0.8458], ["O", 0.5264, 0.5244, 0.901], ["Al", 0.8202, 0.7363, 0.802], ["O", 0.4876, 0.3476, 0.9634], ["O", 0.6974, 0.2273, 0.5244], ["O", 0.1133, 0.8569, 0.5157], ["Ba", 0.9197, 0.8754, 0.5595], ["Al", 0.2374, 0.1741, 0.6595], ["Ba", 0.1394, 0.068, 0.4914], ["Al", 0.9039, 0.7292, 0.7151], ["O", 0.8678, 0.6704, 0.6666], ["O", 0.2142, 0.406, 0.5545], ["O", 0.0302, 0.2195, 0.9575], ["Al", 0.9854, 0.1196, 0.9207], ["O", 0.8142, 0.261, 0.4391], ["Al", 0.1938, 0.5571, 0.5639], ["O", 0.9125, 0.6302, 0.8278], ["O", 0.7164, 0.8222, 0.6239], ["Al", 0.2515, 0.0737, 0.7769], ["O", 0.9803, 0.487, 0.4512], ["O", 0.3769, 0.8708, 0.9793], ["Ba", 0.2264, 0.9497, 0.8912], ["O", 0.8124, 0.144, 0.5942], ["Al", 0.7502, 0.9908, 0.9066], ["O", 0.2594, 0.02, 0.6652], ["Ba", 0.2522, 0.2898, 0.9337], ["Ba", 0.7006, 0.298, 0.9234], ["O", 0.3676, 0.796, 0.5318], ["Al", 0.3795, 0.0359, 0.6969], ["Ba", 0.7853, 0.0394, 0.4643], ["O", 0.9448, 0.7548, 0.9565], ["O", 0.0677, 0.5801, 0.5928], ["O", 0.0609, 0.1739, 0.8808], ["O", 0.8935, 0.2141, 0.7367], ["Al", 0.955, 0.8422, 0.9147], ["O", 0.6238, 0.1592, 0.9842], ["Ba", 0.4562, 0.3395, 0.7869], ["Al", 0.5475, 0.2349, 0.6903], ["O", 0.7031, 0.3765, 0.7673], ["O", 0.3191, 0.6143, 0.5868], ["O", 0.4187, 0.7676, 0.7824], ["Ba", 0.5067, 0.7268, 0.6771], ["Ba", 0.4072, 0.4522, 0.6374], ["O", 0.9782, 0.9448, 0.4409], ["Al", 0.7473, 0.2286, 0.7561], ["O", 0.0386, 0.6527, 0.7196], ["O", 0.2582, 0.4541, 0.7986], ["Ba", 0.9908, 0.7299, 0.4682], ["O", 0.2814, 0.2442, 0.4501], ["Al", 0.6643, 0.145, 0.8406], ["O", 0.6849, 0.9573, 0.9511], ["Al", 0.0534, 0.2148, 0.7274], ["Ba", 0.2325, 0.4525, 0.4754], ["Ba", 0.0794, 0.4945, 0.6683], ["O", 0.62, 0.2007, 0.6483], ["O", 0.8679, 0.384, 0.9819], ["O", 0.5114, 0.6751, 0.9624], ["O", 0.5044, 0.9499, 0.6882], ["Ba", 0.8336, 0.1043, 0.667], ["O", 0.6263, 0.1389, 0.4146], ["Ba", 0.5827, 0.9543, 0.7571], ["Al", 0.8513, 0.8182, 0.6499], ["O", 0.5995, 0.2745, 0.8505], ["Al", 0.3067, 0.8183, 0.8159], ["O", 0.6498, 0.0261, 0.8698], ["O", 0.8229, 0.6921, 0.7548], ["O", 0.9281, 0.8477, 0.8113], ["O", 0.4545, 0.3199, 0.5719], ["Al", 0.9199, 0.5368, 0.5828], ["O", 0.3675, 0.0346, 0.7465], ["O", 0.5661, 0.7048, 0.5664], ["O", 0.2712, 0.2137, 0.7972], ["O", 0.6264, 0.6153, 0.4273], ["O", 0.9687, 0.8816, 0.6262], ["O", 0.0254, 0.9728, 0.9264], ["Al", 0.5384, 0.6625, 0.7882], ["O", 0.6715, 0.5043, 0.9628], ["O", 0.3313, 0.5089, 0.9577], ["O", 0.497, 0.5454, 0.8168], ["Ba", 0.5707, 0.767, 0.8914], ["O", 0.501, 0.9892, 0.455], ["O", 0.1305, 0.4152, 0.8889], ["O", 0.1122, 0.098, 0.7545], ["Al", 0.2366, 0.7679, 0.5079], ["Al", 0.7856, 0.5415, 0.6568], ["O", 0.0378, 0.3167, 0.8164], ["O", 0.2487, 0.259, 0.6178], ["O", 0.8151, 0.8572, 0.8953], ["Al", 0.3052, 0.2847, 0.57], ["Ba", 0.0203, 0.2565, 0.5757], ["O", 0.8336, 0.118, 0.9128], ["Ba", 0.6744, 0.335, 0.5917], ["O", 0.571, 0.5992, 0.7428], ["O", 0.7111, 0.9775, 0.5352], ["Al", 0.5053, 0.516, 0.95], ["Ba", 0.553, 0.9994, 0.6118], ["O", 0.665, 0.7308, 0.8121], ["O", 0.11, 0.352, 0.7434], ["Ba", 0.5724, 0.8135, 0.4989], ["Al", 0.6441, 0.4676, 0.7284], ["O", 0.7688, 0.7873, 0.4522], ["Ba", 0.9261, 0.4781, 0.7674], ["O", 0.1318, 0.6181, 0.4165]]}, "definitions": "The barrier for holes is the channel's valence edge less the insulator's, and that for electrons is the insulator's conduction edge less the channel's. By our own rule, the glass's valence edge passes over one filled level for every 20 anions, which in oxides usually puts it 0.2 to 0.7 eV under the highest, and with nitrogen can put it further. Its conduction edge passes over up to as many empty levels that are spread over fewer than ten atoms.", "run_times": ["r²SCAN and HSE06 on the channel's crystal in our DFT code (8 atoms): 44 s on 16 vCPUs (Intel Xeon).", "melt, quench and vibrations of the glass with PET-MAD, 6 runs (108 atoms): 2,791 to 3,076 s each on 4 vCPUs (AMD EPYC).", "r²SCAN relaxation of the glass in our DFT code, 6 runs (108 atoms): 156 to 1,293 s each on 16 vCPUs (AMD EPYC, Intel Xeon).", "levels of the glass in our DFT code, once with HSE06 and twice with dielectric-dependent PBE0, 6 runs (108 atoms): 213 to 535 s each on 16 vCPUs (AMD EPYC, Intel Xeon).", "melt and quench of the insulator on the channel with PET-MAD, 10 runs (230 atoms): 974 to 2,464 s each on 16 vCPUs (AMD EPYC).", "r²SCAN relaxation of the stack in our DFT code, 10 runs (230 atoms): 240 to 545 s each on 16 vCPUs (AMD EPYC, Intel Xeon)."]}